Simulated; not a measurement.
{"formula": "AgCd2PuO6", "space_group": "R3", "property": "magnetic ground state among collinear orders", "method": {"name": "r²SCAN+U (U = 1 eV on Pu)", "program": "dft", "known_error": "Our tests don't give its error for the magnetic order of a compound of Np or Pu, and it can choose the wrong order, or give one to a crystal that really has none."}, "notes": ["The moments are spins alone, and a site's is that within a sphere whose radius is about 0.4 of its atom's shortest bond.", "A label such as O1 counts that element's sites, in the structure's order.", "The values with spin–orbit coupling rest on a further run, with no atom moved and the spins started along c. All the others leave it out. A small change in an actinide's spin doesn't show that the coupling matters little.", "The moments on plutonium are the spins alone, without the orbital moment, which opposes the spin and is usually as large or larger. The real moments on plutonium, and their order, may be quite different, or they may vanish."], "caution": "Some of these results are doubtful; see the notes after them.", "values": {"magnetic_order": "antiferromagnetic", "kind_of_order_is_decided_in_this_method": true, "net_moment_μB_per_formula_unit": 0.0, "site_moments_μB": {"Pu": [1.49, -1.49], "O1": [0.1, -0.1], "O2": [0.09, -0.09]}, "with_spin_orbit": {"sizes_of_spin_moments_μB": {"Pu": 1.32}}, "without_it_on_the_same_k_points": {"sizes_of_spin_moments_μB": {"Pu": 1.49}}, "list_of_orders": [{"order": "the ground state's order (spins opposed in none of the Pu–Pu pairs at 5.67 Å and all at 5.99 Å)", "energy_meV_per_magnetic_atom": -6.9}, {"order": "spins opposed in 2/3 of the Pu–Pu pairs at 5.67 Å and 2/3 at 5.99 Å", "energy_meV_per_magnetic_atom": -4.9}, {"order": "spins opposed in 2/3 of the Pu–Pu pairs at 5.67 Å and 1/3 at 5.99 Å", "energy_meV_per_magnetic_atom": -4.7}, {"order": "parallel spins", "energy_meV_per_magnetic_atom": 0}]}, "structure": {"cell": {"a": 5.674, "c": 15.051}, "sites": [["Ag", "3a", 0, 0, 0], ["Cd", "3a", 0, 0, 0.2091], ["Cd", "3a", 0, 0, 0.722], ["Pu", "3a", 0, 0, 0.5112], ["O", "9b", 0.0081, 0.7241, 0.5944], ["O", "9b", 0.0438, 0.3517, 0.1055]], "relaxed_in": "r²SCAN+U (U = 1 eV on Pu)", "starting_structure": "a calculated one from the Alexandria database"}, "ground_state": {"method": "r²SCAN+U", "program": "dft", "energy_above_hull_meV_per_atom": 129}, "notes_on_the_results": {"notes": ["By their coarse meshes of k-points, the list's energies can be several meV off.", "Spins are parallel out to 5.67 Å, and opposed in all of the Pu–Pu pairs at 5.99 Å and in all at 8.25 Å. The spins form alternating (001) layers, 5.0 Å apart.", "This is the lowest state found from five collinear starts. The list's distances and energies, per Pu, are from rougher runs with fewer k-points, on the structure relaxed from parallel spins. With the full k-points, and relaxed only where that promised a gain, this state lies 6.9 meV per Pu below parallel spins. Relaxing this order promised next to no gain, so its structure is the one to which the parallel start relaxed. The list leaves out the state without moments, which lies at +928.", "The electrons with a U may settle in several states, and this is the lowest that a search found in this cell."]}}